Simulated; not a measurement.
{"formula": "K6Yb3P5S20", "space_group": "C2/c", "property": "relaxed structure and ground state", "method": {"name": "BLYP", "program": "dft", "in_general": "The crystal is relaxed with density functional theory in a plane-wave PAW code, using BLYP, a GGA functional, with spin. DFT starts from a learned potential's guess (PET-MAD or PET-OMat) where that lies near the starting structure, and from the starting structure too where the guess goes far. A few collinear magnetic orders are tried wherever a moment survives, and the relaxation keeps the starting symmetry unless such an order lowers it. All this is at 0 K, for perfectly ordered crystals, without zero-point energy, spin–orbit coupling, a Hubbard U or long-range dispersion forces.", "caveats": ["The ground state's runs didn't search the filling of the open d or f shell, so a state of lower energy, perhaps with a gap, may have been missed."]}, "notes": ["Yb's 4f electrons are in the valence. Functionals often place such levels poorly, and we haven't tested BLYP on them."], "structure": {"cell": {"a": 28.297, "b": 13.205, "c": 26.458, "beta": 118.59}, "sites": [["K", "8f", 0.0281, 0.1788, 0.0223], ["K", "8f", 0.0674, 0.214, 0.2314], ["K", "8f", 0.0761, 0.2119, 0.7326], ["K", "8f", 0.167, 0.3374, 0.5786], ["K", "8f", 0.1802, 0.3918, 0.3625], ["K", "8f", 0.2173, 0.2902, 0.074], ["Yb", "8f", 0.0139, 0.4855, 0.8775], ["Yb", "8f", 0.1267, 0.0121, 0.4377], ["Yb", "8f", 0.233, 0.0301, 0.2412], ["P", "8f", 0.0709, 0.2685, 0.4102], ["P", "8f", 0.0811, 0.255, 0.9084], ["P", "8f", 0.1272, 0.4626, 0.6917], ["P", "8f", 0.1698, -0.0037, 0.593], ["P", "8f", 0.1789, 0.0257, 0.3362], ["S", "8f", 0.0269, 0.1346, 0.3879], ["S", "8f", 0.0344, 0.1284, 0.8989], ["S", "8f", 0.0473, 0.3589, 0.4593], ["S", "8f", 0.0548, 0.3548, 0.3373], ["S", "8f", 0.0503, 0.3349, 0.8308], ["S", "8f", 0.0714, 0.378, 0.6226], ["S", "8f", 0.0813, 0.4526, 0.2187], ["S", "8f", 0.0803, 0.3558, 0.9688], ["S", "8f", 0.0952, 0.037, 0.5278], ["S", "8f", 0.0991, 0.0229, 0.3174], ["S", "8f", 0.1513, 0.2301, 0.4538], ["S", "8f", 0.1575, 0.201, 0.934], ["S", "8f", 0.1654, 0.1308, 0.1375], ["S", "8f", 0.1743, 0.4496, 0.1683], ["S", "8f", 0.1803, 0.3712, 0.7587], ["S", "8f", 0.1939, 0.0983, 0.7972], ["S", "8f", 0.197, 0.155, 0.3021], ["S", "8f", 0.2059, 0.1115, 0.6536], ["S", "8f", 0.2158, 0.0323, 0.0525], ["S", "8f", 0.2261, 0.0231, 0.4248]], "relaxed_in": "BLYP", "starting_structure": "a measured one from the Crystallography Open Database", "before_relaxation": {"space_group": "C2/c", "cell": {"a": 27.12, "b": 12.551, "c": 25.193, "beta": 118.94}, "sites": [["K", "8f", 0.0308, 0.1786, 0.0217], ["K", "8f", 0.0686, 0.2107, 0.2303], ["K", "8f", 0.0722, 0.2054, 0.732], ["K", "8f", 0.1682, 0.3326, 0.577], ["K", "8f", 0.1779, 0.4018, 0.3624], ["K", "8f", 0.2178, 0.2899, 0.0736], ["Yb", "8f", 0.0141, 0.4903, 0.8775], ["Yb", "8f", 0.125, 0.0062, 0.4374], ["Yb", "8f", 0.2327, 0.0302, 0.2434], ["P", "8f", 0.0674, 0.2624, 0.4078], ["P", "8f", 0.0831, 0.2621, 0.9056], ["P", "8f", 0.1267, 0.4623, 0.69], ["P", "8f", 0.1697, 0.0006, 0.5947], ["P", "8f", 0.1773, 0.0278, 0.3362], ["S", "8f", 0.021, 0.1267, 0.3848], ["S", "8f", 0.0341, 0.1338, 0.8969], ["S", "8f", 0.0454, 0.356, 0.4604], ["S", "8f", 0.0503, 0.3509, 0.332], ["S", "8f", 0.0505, 0.3483, 0.8263], ["S", "8f", 0.0679, 0.3733, 0.6204], ["S", "8f", 0.0821, 0.4445, 0.2177], ["S", "8f", 0.0863, 0.3658, 0.9706], ["S", "8f", 0.0935, 0.0479, 0.5278], ["S", "8f", 0.0951, 0.0302, 0.3158], ["S", "8f", 0.1503, 0.2248, 0.4515], ["S", "8f", 0.1599, 0.2024, 0.9277], ["S", "8f", 0.163, 0.1311, 0.1393], ["S", "8f", 0.1736, 0.4496, 0.1634], ["S", "8f", 0.1819, 0.3695, 0.7601], ["S", "8f", 0.1911, 0.1003, 0.7954], ["S", "8f", 0.1958, 0.1628, 0.3013], ["S", "8f", 0.2087, 0.1166, 0.6585], ["S", "8f", 0.2154, 0.0325, 0.0523], ["S", "8f", 0.2264, 0.0249, 0.4279]]}}, "values": {"volume_Å3_per_atom": 31.91, "density_g_per_cm3": 2.37, "formation_energy_eV_per_atom": -1.007, "band_gap_eV": 0.0, "magnetic_order": "ferromagnetic", "net_spin_moment_μB_per_formula_unit": 3.0, "largest_atomic_spin_moment_μB": 0.55}, "measured": ["The calculation began from the structure of COD 4112969 (Journal of the American Chemical Society, 2004, doi:10.1021/ja0474648)."], "notes_on_the_results": {"notes": ["Relaxed K₆Yb₃P₅S₂₀: space group C2/c, 136 atoms in the primitive cell, 31.91 Å³ per atom, 2.37 g/cm³", "Neighbours: K1 has 7 S at 3.38 to 3.67 Å [1 more S at 4.38 Å]. K2 has 6 S at 3.18 to 3.56 Å. K3 and K4 have 7 S at 3.29 to 3.70 Å. K5 has 6 S at 3.29 to 3.64 Å [1 more S at 4.17 Å]. K6 has 8 S at 3.43 to 3.88 Å [1 more S at 4.50 Å]. Yb1 and Yb3 have 6 S at 2.78 to 2.85 Å. Yb2 has 8 S at 2.90 to 2.99 Å. P1, P2, P3, P4 and P5 have 4 S at 2.06 to 2.11 Å. S1, S2, S3, S5, S6, S7, S8, S9, S11, S12, S13, S16, S18, S19 and S20 have 1 P at 2.06 to 2.10 Å, 1 Yb at 2.79 to 2.99 Å and 2 K at 3.18 to 3.67 Å. S4 and S17 have 1 P at 2.10 to 2.11 Å, 1 Yb at 2.82 to 2.85 Å and 3 K at 3.32 to 3.64 Å. S10 has 1 P at 2.07 Å, 1 Yb at 2.90 Å and 2 K at 3.22 and 3.70 Å. S14 has 1 P at 2.07 Å, 1 Yb at 2.78 Å and 2 K at 3.62 and 3.88 Å. S15 has 1 P at 2.08 Å, 1 Yb at 2.78 Å and 1 K at 3.41 Å. The shortest K–P distance is 3.93 Å.", "DFT ends in this structure both from the starting structure and from a learned potential's guess.", "Formation energy: −1.007 eV per atom, from bcc K (space group Im-3m), fcc Yb (space group Fm-3m), black P (space group Cmce; measured enthalpies usually start from red P or else from white P, which lies higher) and orthorhombic S₈ (space group Fddd).", "Magnetism: undecided, since a doubled cell would be over our limit of 160 atoms, and so no order that alternates from cell to cell was tried. The results here are for the lowest order that was found without doubling the cell, which is ferromagnetic, with a net moment of 3.00 μB per formula unit (μ₀M = 0.032 T). There too, the lowest states are too close to rank with confidence. The moments within atomic spheres, whose radii are about 0.4 of each atom's shortest bond and so grow with it, are Yb1 0.53, Yb2 0.54, Yb3 0.55, S1 0.03, S2 0.07, S5 0.05, S8 0.04, S9 0.04, S12 0.06, S16 0.05, S18 0.05, S19 0.06, S20 0.04 μB.", "This is the lowest state found from 37 collinear starts (23 more did not converge). On the structure relaxed from parallel spins, rougher runs with fewer k-points give the states these energies in meV per Yb, by the share of pairs that are opposed: parallel, 0; none of Yb1–Yb1 at 6.41 Å, none of Yb3–Yb3 at 6.66 Å and all of Yb1–Yb1 at 6.90 Å, +2.3; all of Yb1–Yb1 at 6.41 Å, none of Yb3–Yb3 at 6.66 Å and none of Yb1–Yb1 at 6.90 Å, +2.4. With the full k-points, and relaxed only where that promised a gain, the best other state lies 2.3 meV per Yb higher. The list leaves out further states, from +2.4 up.", "Band gap (BLYP): none, or under 0.05 eV. Its Fermi level lies about 0.1 eV below a gap of about 2.4 eV, with 12 holes between them for every 136 atoms. The density of states at the Fermi level, averaged over about 0.1 eV, is 0.76 per eV per atom. Its spin polarisation is 88%, in favour of the minority spin. It is a half-metal: the majority spin has a gap of 2.60 eV, with the Fermi level 0.10 eV above the gap's lower edge. But the average reaches an edge of that gap, so the polarisation isn't a half-metal's 100% in the other spin, and the crystal may only be near one."]}, "run_times": {"this_calculation": ["The learned potential PET-MAD, first guess at the structure, which DFT may not use (136 atoms): 44 s on 4 vCPUs (AMD EPYC).", "BLYP single point, with its SCF unconverged, 80 runs (136 atoms, spin-polarised): from 8.1 min (3 k-points) to 8.6 h (12 k-points, light settings) on 16 vCPUs, summing to 216 h.", "BLYP single point, with its SCF unconverged (136 atoms, 24 k-points, spin-polarised): 97 min on 32 vCPUs (AMD EPYC).", "BLYP single point, 26 runs (136 atoms, spin-polarised): from 36 min (24 k-points) to 6.4 h (12 k-points, light settings) on 32 vCPUs, summing to 63 h.", "BLYP single point, 15 runs (136 atoms, 12 k-points, light settings): from 6.6 min to 6.2 h (spin-polarised) on 16 vCPUs, summing to 23 h.", "BLYP relaxation, with its SCF unconverged (136 atoms, 12 k-points, spin-polarised): 68 min on 16 vCPUs (AMD EPYC).", "BLYP relaxation (136 atoms, 12 k-points, spin-polarised, 11 steps): 10 h on 32 vCPUs (AMD EPYC).", "BLYP relaxation (136 atoms, 9 k-points, spin-polarised, 7 steps): 2.1 h on 16 vCPUs (Intel Xeon).", "BLYP single point, out of memory, 36 runs (136 atoms, spin-polarised): from 1 s (12 k-points, light settings) to 31 s (24 k-points) on 32 vCPUs, summing to 2.0 min.", "BLYP single point with band energies, 2 runs (136 atoms, 24 k-points, spin-polarised): 44 min (bands at 38 k-points) and 50 min (bands at 49 k-points) on 32 vCPUs (AMD EPYC).", "Together these used 6301 vCPU-hours."]}}